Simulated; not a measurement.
{"formula": "Sr4N2S", "space_group": "Cmcm", "property": "large polarons", "method": {"name": "r²SCAN, by Fröhlich's model and Feynman's solution of it, from the band masses, the Born charges and the vibrations at Γ", "program": "dft", "known_error": "In our tests on six simple semiconductors and halides, the electrons' coupling lay within 20% of the value that follows from measurements in five (listed by Devreese, arXiv:cond-mat/0004497) and was half of it in CuCl (whose measured phonon we took from memory), and holes, edges of d or f bands and compounds of Pb, Bi or Po weren't tested."}, "notes": ["Masses are in electron masses, at the polar phonons' energy from each band edge, and α is the Fröhlich coupling. The model leaves out short-range forces, which can trap a carrier whatever its α.", "Here k is in the reciprocal vectors of the cell that is given."], "caution": "Some of these results are doubtful; see the notes after them.", "structure": {"cell": {"a": 3.93, "b": 12.969, "c": 12.75}, "sites": [["Sr", "4a", 0, 0, 0], ["Sr", "4c", 0, 0.4435, 0.25], ["Sr", "8f", 0, 0.2666, 0.6059], ["N", "8f", 0, 0.3625, 0.0683], ["S", "4c", 0, 0.1082, 0.25]], "relaxed_in": "r²SCAN", "starting_structure": "a calculated one from the Alexandria database"}, "values": {"electron_frohlich_coupling": 1.45, "electron_polaron_binding_meV": 55, "electron_polaron_mass_m_e": 0.42, "hole_frohlich_coupling": 2.97, "hole_polaron_binding_meV": 115, "hole_polaron_mass_m_e": 2.8, "mean_longitudinal_polar_phonon_meV": 37}, "ground_state": {"method": "r²SCAN", "program": "dft", "energy_above_hull_meV_per_atom": 28, "magnetic_order": "none"}, "notes_on_the_results": {"notes": ["ε∞ is 5.92 and ε₀ is 25.9, and 1/ε∞ − 1/ε₀, as a mean over directions, is 0.128. The longitudinal polar modes that screen most lie between 12 and 54 meV. One mean stands for them only roughly.", "Electrons, at Γ: the conductivity mass is 0.32, and α uses ⟨√m⟩² = 0.32. Summed over the polar modes, α is 1.45, and with a mean phonon of 37 meV the length √(ħ/2mω) is 17.7 Å. The polaron is bound by 55.0 meV, and its mass is 0.42.", "Holes, at the zone-boundary point k = (0, 1, 0): the conductivity mass is 1.2, and α uses ⟨√m⟩² = 1.4. Summed over the polar modes, α is 2.97, and with a mean phonon of 37 meV the length √(ħ/2mω) is 8.5 Å. The polaron is bound by 115 meV, and its mass is 2.8. With the band's anisotropy, the coupling is taken to add to the polaron's mass as α = 3.85 would in a round band. By direction and band, the masses run from about 0.54 to 3.3 or more, so one mass stands for them only roughly.", "With so narrow a calculated gap, ε∞ and a light band's mass can be far off, and the polarons' values with them.", "The remaining notes are on the crystal's structure and ground state.", "At its size, the gap in r²SCAN is typically 20 to 40% too narrow, by our tests, and can be under half the real one."]}, "run_times": {"this_property": ["r²SCAN DFPT Γ-point phonons, permittivity and Born charges with their ground state (14 atoms, 80 k-points, further k-points of its own for the field's response): 96 s on 16 vCPUs (AMD EPYC).", "r²SCAN single point with band energies, 2 runs (14 atoms, 80 k-points, bands at 56 k-points): 9 to 10 s each on 16 vCPUs (AMD EPYC).", "Together these used 31 vCPU-minutes."]}}